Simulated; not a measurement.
{"material": "amorphous Hf₀.₆Si₀.₄O₂ on monolayer WSe₂", "family": "amorphous insulators on monolayer channels", "design": {"channel": "WSe2", "host": "Hf", "guest": "Si", "share": 0.4, "nitrogen": 0}, "what": "one periodic stack of amorphous Hf₀.₆Si₀.₄O₂ and monolayer WSe₂, with two interfaces", "formula": "Hf25W12H8O88Se24Si17", "method": "A stack is periodic, with one perfect trigonal prismatic sheet of 12 formula units between the two faces of a film of the insulator. The film was melted and quenched alone by the learned potential PET-MAD, with every mass set to 25 u, and four hydrogens on each face, which extra anions balance (two H₂O in an oxide). Restraints kept it within 21 Å, the anions apart, and each hydrogen on an anion near its face. That potential, with D3's dispersion, laid the sheet on the film and set the stack's height. Then r²SCAN+rVV10 relaxed its atoms for up to about eight steps at Γ, and r²SCAN at one other k-point lined up the sheet and the film's middle by the potentials at their atoms. The insulator's edges are medians over 6 cells of the glass alone, which PET-MAD quenched and r²SCAN relaxed. They are from PBE0 with 1/ε∞ of exact exchange, in one snapshot of PET-MAD's zero-point and 300 K vibrations. The sheet is cut from the 2H crystal, as r²SCAN+rVV10 relaxes that. Its edges are the free sheet's in HSE06, each moved as spin–orbit coupling moves r²SCAN's. The code is our DFT code, but for the crystal, the spin–orbit shifts and the glass's ε∞, which are VASP's.", "check_against_measurements": {"summary": "This method failed its check, against 20 barriers for holes by photoemission on MoS₂ and WS₂ of one or more layers. A change of insulator was 1.31 eV off (root mean square), where 0.5 was allowed and predicting no change gives 1.28. The values were 1.0 eV off, and the worst, one each of TiO₂ and ZnO, 2.5 eV. Three changes of channel on silica were 0.95 eV off, against 0.57. Six conduction edges by internal photoemission were from 0.4 eV too low to 1.4 eV too high. These figures are from before hydrogen was tethered to the anions in the melt. The channel's gap, which the barrier for electrons subtracts, is unchecked, as are the density, the permittivity and the bonds.", "properties": {}}, "caveats": ["The barriers rest on the dipoles of the film's faces, which the potential and the assumed amount of hydrogen set, and the standard errors leave that out. The potential feels no long-range field, and nothing keeps a film unpolarised. So a stack's barriers are for the film's middle, between faces whose own can differ by 2 eV. An insulator that is grown on a sheet may meet it quite differently, and its screening of the sheet's gap isn't included.", "A stack has a gap if r²SCAN gives it over 0.3 eV at its one k-point. The others are averaged in, and the mean is unsound if they are the majority.", "By our own rule, a cell is partly crystallised if its cations' strongest Bragg peak is over half a perfect crystal's. Glassy ones have 0.15 to 0.4 of it, and some lie between.", "The hybrid's gaps of these glasses can miss those of real films by about 2 eV either way. Silica's is 9.9 eV against a measured 8.9 (Afanas'ev and Stesmans, 2000).", "The quick quench leaves defects in some films, such as molecules of water, or silicon with under four anions."], "this_stack": {"electron_barrier_ev": 1.387, "hole_barrier_ev": 4.219, "r2scan_gap_at_one_k_point_ev": 2.309}, "mean_of_all_stacks": {"electron_barrier_ev": 1.664, "hole_barrier_ev": 3.944, "percent_with_a_gap": 100.0}, "partly_crystallised": false, "strongest_bragg_peak_of_the_cations": 0.17, "closest_pair_across_without_hydrogen": {"atoms": "Se–O", "angstrom": 3.05}, "hydrogens_on_no_anion": 0, "oxygens_with_two_or_more_hydrogens": 0, "silicons_with_under_four_anions": 0, "quench_ps": 13.8, "structure_from_learned_potential": {"lattice_angstrom": [[11.424, 0.0, 0.0], [-5.712, 9.894, 0.0], [0.0, 0.0, 26.022]], "sites_fractional": [["W", 0.1631, 0.6511, 0.0697], ["Se", 0.8291, 0.3182, 0.0055], ["Se", 0.8302, 0.3181, 0.1335], ["W", 0.3306, 0.9851, 0.0696], ["Se", 0.9963, 0.6515, 0.0062], ["Se", 0.9967, 0.6502, 0.134], ["W", 0.1632, 0.1522, 0.0696], ["Se", 0.8303, 0.8182, 0.0077], ["Se", 0.8297, 0.8183, 0.1348], ["W", 0.33, 0.4844, 0.0695], ["Se", 0.9957, 0.1502, 0.0059], ["Se", 0.9972, 0.1531, 0.1337], ["W", 0.4964, 0.8185, 0.0703], ["Se", 0.1633, 0.4847, 0.0054], ["Se", 0.1621, 0.4826, 0.1322], ["W", 0.4968, 0.3181, 0.0698], ["Se", 0.1625, 0.984, 0.0061], ["Se", 0.1627, 0.9853, 0.1328], ["W", 0.6633, 0.6515, 0.0707], ["Se", 0.3304, 0.318, 0.0056], ["Se", 0.3297, 0.318, 0.1336], ["W", 0.8302, 0.9852, 0.0706], ["Se", 0.4978, 0.6523, 0.0066], ["Se", 0.4953, 0.6509, 0.1341], ["W", 0.6632, 0.1516, 0.0697], ["Se", 0.3305, 0.8182, 0.0059], ["Se", 0.3289, 0.8179, 0.1338], ["W", 0.8293, 0.4845, 0.0699], ["Se", 0.4968, 0.1516, 0.0057], ["Se", 0.497, 0.1517, 0.1335], ["W", 0.9959, 0.8171, 0.0705], ["Se", 0.6633, 0.4861, 0.0062], ["Se", 0.6629, 0.4842, 0.1342], ["W", 0.9957, 0.3173, 0.0691], ["Se", 0.6636, 0.9842, 0.0064], ["Se", 0.663, 0.9855, 0.1343], ["Hf", 0.2612, 0.9171, 0.4494], ["Hf", 0.7329, 0.5395, 0.5402], ["O", 0.9952, 0.9453, 0.5686], ["O", 0.8205, 0.0906, 0.5819], ["O", 0.6848, 0.2903, 0.4289], ["O", 0.2545, 0.7361, 0.402], ["O", 0.8944, 0.5518, 0.5072], ["O", 0.8121, 0.15, 0.6784], ["Hf", 0.1338, 0.7808, 0.7047], ["Hf", 0.0253, 0.9515, 0.3918], ["O", 0.3135, 0.5656, 0.7041], ["O", 0.1306, 0.4273, 0.3214], ["O", 0.2524, 0.8218, 0.3141], ["Hf", 0.2927, 0.6483, 0.4635], ["O", 0.4084, 0.0538, 0.5145], ["O", 0.0432, 0.1016, 0.6483], ["O", 0.6185, 0.8355, 0.6368], ["Si", 0.6574, 0.7796, 0.6897], ["O", 0.7759, 0.4995, 0.6085], ["O", 0.9073, 0.0668, 0.7651], ["O", 0.218, 0.2145, 0.8498], ["O", 0.4283, 0.6082, 0.5007], ["O", 0.6389, 0.6312, 0.5715], ["O", 0.6585, 0.6033, 0.4688], ["O", 0.0997, 0.9043, 0.8595], ["O", 0.0967, 0.4809, 0.4852], ["O", 0.5437, 0.1678, 0.7521], ["O", 0.3142, 0.3587, 0.6471], ["O", 0.7444, 0.7162, 0.2738], ["Si", 0.7217, 0.1736, 0.436], ["O", 0.4893, 0.3587, 0.4191], ["O", 0.9708, 0.7843, 0.3292], ["O", 0.5898, 0.804, 0.7402], ["O", 0.4997, 0.9418, 0.7897], ["Si", 0.0653, 0.478, 0.273], ["O", 0.0747, 0.8182, 0.4161], ["O", 0.1587, 0.7171, 0.4907], ["Hf", 0.0777, 0.3044, 0.4477], ["O", 0.5067, 0.3289, 0.6924], ["Si", 0.0202, 0.5737, 0.4735], ["O", 0.07, 0.1826, 0.3797], ["Si", 0.9788, 0.8019, 0.8207], ["O", 0.1389, 0.372, 0.5904], ["Si", 0.7562, 0.8437, 0.8673], ["O", 0.3868, 0.6789, 0.8079], ["O", 0.9781, 0.3276, 0.2505], ["Hf", 0.0773, 0.6923, 0.3552], ["O", 0.9288, 0.5925, 0.6944], ["O", 0.5248, 0.7692, 0.41], ["O", 0.9608, 0.4269, 0.6273], ["O", 0.116, 0.6188, 0.7568], ["O", 0.8564, 0.8332, 0.8257], ["O", 0.2043, 0.0612, 0.4385], ["Hf", 0.1783, 0.531, 0.6468], ["Si", 0.8538, 0.4677, 0.652], ["O", 0.9878, 0.5555, 0.4129], ["O", 0.7965, 0.8085, 0.3727], ["Hf", 0.9955, 0.9875, 0.7228], ["O", 0.4121, 0.8574, 0.4779], ["O", 0.8757, 0.3493, 0.789], ["O", 0.3232, 0.0621, 0.2402], ["Si", 0.1, 0.0112, 0.6162], ["O", 0.3301, 0.3926, 0.3407], ["O", 0.2698, 0.3236, 0.4522], ["O", 0.3447, 0.4083, 0.7753], ["Hf", 0.8932, 0.0062, 0.5256], ["O", 0.5685, 0.3649, 0.5241], ["Hf", 0.6884, 0.7783, 0.4406], ["O", 0.5904, 0.618, 0.6851], ["Hf", 0.4391, 0.1963, 0.5682], ["Hf", 0.4565, 0.4407, 0.4817], ["O", 0.3707, 0.6531, 0.3258], ["O", 0.4473, 0.2254, 0.3383], ["O", 0.7488, 0.3442, 0.6903], ["O", 0.7999, 0.0923, 0.3088], ["O", 0.357, 0.3512, 0.5507], ["Si", 0.5082, 0.9845, 0.5135], ["O", 0.73, 0.5519, 0.3475], ["Si", 0.6742, 0.1076, 0.3287], ["Si", 0.4635, 0.0059, 0.7407], ["O", 0.1074, 0.3327, 0.795], ["O", 0.7, 0.2581, 0.324], ["O", 0.6942, 0.7132, 0.9055], ["O", 0.1897, 0.7048, 0.6479], ["O", 0.8175, 0.855, 0.6939], ["O", 0.522, 0.983, 0.6879], ["O", 0.0658, 0.3527, 0.6946], ["O", 0.6542, 0.0894, 0.4895], ["Si", 0.8043, 0.7067, 0.3292], ["O", 0.1881, 0.0507, 0.3403], ["O", 0.2436, 0.5028, 0.4086], ["O", 0.2549, 0.0934, 0.5977], ["O", 0.0851, 0.9085, 0.6632], ["O", 0.6341, 0.8487, 0.8393], ["O", 0.0301, 0.1889, 0.5081], ["Hf", 0.6311, 0.3569, 0.3683], ["O", 0.6887, 0.8537, 0.513], ["Hf", 0.5457, 0.7309, 0.5668], ["O", 0.1859, 0.5856, 0.236], ["Si", 0.2082, 0.2648, 0.7925], ["Hf", 0.9665, 0.2266, 0.6275], ["O", 0.8433, 0.9758, 0.9032], ["O", 0.5238, 0.9186, 0.5666], ["O", 0.8951, 0.9363, 0.4532], ["Hf", 0.3438, 0.0295, 0.3111], ["O", 0.0245, 0.8395, 0.76], ["O", 0.6862, 0.4385, 0.7678], ["O", 0.1708, 0.1509, 0.7498], ["Hf", 0.9957, 0.208, 0.3056], ["Hf", 0.9235, 0.2376, 0.7468], ["O", 0.0437, 0.0974, 0.2655], ["O", 0.3848, 0.988, 0.391], ["O", 0.5688, 0.1619, 0.6027], ["O", 0.525, 0.9938, 0.3061], ["Hf", 0.8862, 0.518, 0.7708], ["Si", 0.2978, 0.4105, 0.5921], ["O", 0.3008, 0.9269, 0.7343], ["Hf", 0.4334, 0.4495, 0.7045], ["Hf", 0.2994, 0.2348, 0.3855], ["Hf", 0.2316, 0.5363, 0.7719], ["O", 0.3555, 0.5767, 0.5989], ["Si", 0.527, 0.8166, 0.7938], ["Hf", 0.6388, 0.0403, 0.6291], ["O", 0.9946, 0.5509, 0.301], ["O", 0.6546, 0.0581, 0.3899], ["O", 0.8818, 0.2335, 0.4341], ["Hf", 0.4289, 0.8336, 0.3603], ["Si", 0.2844, 0.5026, 0.3481], ["O", 0.9328, 0.6457, 0.8286], ["Si", 0.6168, 0.3163, 0.7262], ["H", 0.1126, 0.0752, 0.2747], ["H", 0.7885, 0.8041, 0.2581], ["H", 0.2329, 0.6754, 0.2509], ["H", 0.2757, 0.0331, 0.2081], ["H", 0.1974, 0.1217, 0.8523], ["H", 0.1654, 0.8783, 0.8681], ["H", 0.9186, 0.0513, 0.8867], ["H", 0.6196, 0.6314, 0.8922]]}, "structure_after_r2scan": {"lattice_angstrom": [[11.424, 0.0, 0.0], [-5.712, 9.894, 0.0], [0.0, 0.0, 26.022]], "sites_fractional": [["W", 0.1925, 0.5805, 0.0658], ["Se", 0.859, 0.247, 0.0011], ["Se", 0.8594, 0.2473, 0.1297], ["W", 0.3607, 0.9144, 0.0655], ["Se", 0.0261, 0.5805, 0.0014], ["Se", 0.0249, 0.5795, 0.1297], ["W", 0.1933, 0.082, 0.0654], ["Se", 0.8609, 0.7475, 0.0017], ["Se", 0.8596, 0.7474, 0.1302], ["W", 0.3589, 0.4138, 0.0654], ["Se", 0.0265, 0.0808, 0.0013], ["Se", 0.0266, 0.0813, 0.1297], ["W", 0.526, 0.7477, 0.066], ["Se", 0.1924, 0.4142, 0.0012], ["Se", 0.1922, 0.4134, 0.1297], ["W", 0.5259, 0.2476, 0.0655], ["Se", 0.1928, 0.9138, 0.0017], ["Se", 0.193, 0.9139, 0.129], ["W", 0.6935, 0.5812, 0.0657], ["Se", 0.3595, 0.2478, 0.001], ["Se", 0.3598, 0.2485, 0.1297], ["W", 0.86, 0.914, 0.0656], ["Se", 0.5262, 0.5812, 0.0019], ["Se", 0.5258, 0.5803, 0.1299], ["W", 0.6929, 0.0813, 0.0656], ["Se", 0.3596, 0.7472, 0.0016], ["Se", 0.3592, 0.7476, 0.1299], ["W", 0.8591, 0.4134, 0.0654], ["Se", 0.5265, 0.0811, 0.0012], ["Se", 0.5265, 0.0814, 0.1299], ["W", 0.0254, 0.7463, 0.0658], ["Se", 0.6927, 0.4144, 0.0013], ["Se", 0.6928, 0.414, 0.1297], ["W", 0.0258, 0.2473, 0.0653], ["Se", 0.6924, 0.9144, 0.0021], ["Se", 0.6934, 0.9146, 0.13], ["Hf", 0.2508, 0.9319, 0.4505], ["Hf", 0.7246, 0.5563, 0.5402], ["O", 0.9836, 0.9613, 0.5705], ["O", 0.8113, 0.1068, 0.5819], ["O", 0.6788, 0.3076, 0.432], ["O", 0.2464, 0.7518, 0.4025], ["O", 0.8842, 0.5678, 0.5059], ["O", 0.8027, 0.1736, 0.6765], ["Hf", 0.1305, 0.8043, 0.7058], ["Hf", 0.0172, 0.9664, 0.3925], ["O", 0.3, 0.5816, 0.7084], ["O", 0.1266, 0.4322, 0.32], ["O", 0.2474, 0.8418, 0.3154], ["Hf", 0.2837, 0.6633, 0.4635], ["O", 0.3971, 0.0682, 0.5169], ["O", 0.0312, 0.1185, 0.6501], ["O", 0.6135, 0.8537, 0.638], ["Si", 0.6474, 0.7952, 0.6914], ["O", 0.7736, 0.5245, 0.6085], ["O", 0.8934, 0.0908, 0.7613], ["O", 0.1847, 0.2301, 0.8535], ["O", 0.4169, 0.6239, 0.5031], ["O", 0.6316, 0.6491, 0.5716], ["O", 0.6487, 0.6206, 0.4696], ["O", 0.1008, 0.9297, 0.8606], ["O", 0.0853, 0.4945, 0.4849], ["O", 0.5411, 0.1918, 0.7524], ["O", 0.299, 0.3766, 0.6506], ["O", 0.7321, 0.7305, 0.2757], ["Si", 0.7112, 0.1877, 0.4388], ["O", 0.4816, 0.3713, 0.4231], ["O", 0.9616, 0.796, 0.329], ["O", 0.5823, 0.8249, 0.7414], ["O", 0.4925, 0.964, 0.7906], ["Si", 0.0619, 0.483, 0.2714], ["O", 0.0673, 0.8337, 0.4158], ["O", 0.1485, 0.7304, 0.4907], ["Hf", 0.0684, 0.3182, 0.4489], ["O", 0.494, 0.3466, 0.6931], ["Si", 0.0103, 0.5879, 0.4727], ["O", 0.0631, 0.1985, 0.3822], ["Si", 0.9783, 0.8295, 0.8224], ["O", 0.1316, 0.3929, 0.5909], ["Si", 0.7708, 0.895, 0.8643], ["O", 0.3844, 0.7029, 0.8101], ["O", 0.9635, 0.3308, 0.2527], ["Hf", 0.0718, 0.7079, 0.3541], ["O", 0.9226, 0.6124, 0.6956], ["O", 0.5119, 0.7804, 0.4116], ["O", 0.9551, 0.4491, 0.628], ["O", 0.1108, 0.6451, 0.7594], ["O", 0.8692, 0.8809, 0.8218], ["O", 0.1931, 0.076, 0.4414], ["Hf", 0.171, 0.5497, 0.6488], ["Si", 0.8479, 0.4897, 0.6525], ["O", 0.98, 0.5708, 0.4118], ["O", 0.7894, 0.8224, 0.3743], ["Hf", 0.9832, 0.0039, 0.7255], ["O", 0.4016, 0.8728, 0.4787], ["O", 0.8699, 0.3799, 0.7877], ["O", 0.2915, 0.0742, 0.2424], ["Si", 0.089, 0.0292, 0.618], ["O", 0.3316, 0.412, 0.345], ["O", 0.2615, 0.3404, 0.4551], ["O", 0.3324, 0.424, 0.7794], ["Hf", 0.8842, 0.0226, 0.5261], ["O", 0.5596, 0.3812, 0.5267], ["Hf", 0.6796, 0.7952, 0.4413], ["O", 0.5737, 0.6328, 0.6869], ["Hf", 0.4294, 0.2119, 0.5697], ["Hf", 0.4468, 0.4573, 0.484], ["O", 0.3576, 0.667, 0.3267], ["O", 0.4414, 0.2412, 0.3409], ["O", 0.7371, 0.3633, 0.6881], ["O", 0.7886, 0.1027, 0.3137], ["O", 0.3507, 0.3703, 0.554], ["Si", 0.4961, 0.9984, 0.5151], ["O", 0.7216, 0.5668, 0.3493], ["Si", 0.6653, 0.1241, 0.3315], ["Si", 0.4596, 0.0296, 0.7414], ["O", 0.0944, 0.3551, 0.7945], ["O", 0.6957, 0.2763, 0.3278], ["O", 0.7275, 0.7689, 0.9033], ["O", 0.1843, 0.7243, 0.65], ["O", 0.8074, 0.8644, 0.6969], ["O", 0.5188, 0.0036, 0.6894], ["O", 0.0555, 0.3681, 0.6937], ["O", 0.6429, 0.1046, 0.4922], ["Si", 0.7956, 0.7211, 0.33], ["O", 0.1822, 0.0676, 0.3438], ["O", 0.2315, 0.5162, 0.4089], ["O", 0.244, 0.1122, 0.5993], ["O", 0.0756, 0.9269, 0.6648], ["O", 0.6348, 0.8791, 0.8397], ["O", 0.0229, 0.2059, 0.5108], ["Hf", 0.6235, 0.3731, 0.3714], ["O", 0.6794, 0.8703, 0.5136], ["Hf", 0.5375, 0.7477, 0.5681], ["O", 0.1804, 0.572, 0.2305], ["Si", 0.1913, 0.2834, 0.7951], ["Hf", 0.9582, 0.2456, 0.6265], ["O", 0.8562, 0.0402, 0.8923], ["O", 0.5119, 0.9322, 0.5681], ["O", 0.8867, 0.9518, 0.4545], ["Hf", 0.3334, 0.0473, 0.3119], ["O", 0.0227, 0.8577, 0.7613], ["O", 0.6795, 0.4642, 0.7658], ["O", 0.1568, 0.1673, 0.7536], ["Hf", 0.9839, 0.2145, 0.307], ["Hf", 0.9116, 0.2627, 0.7456], ["O", 0.0197, 0.0913, 0.2703], ["O", 0.3736, 0.0036, 0.3925], ["O", 0.5581, 0.1767, 0.6036], ["O", 0.5163, 0.0135, 0.308], ["Hf", 0.8792, 0.5483, 0.7727], ["Si", 0.2894, 0.4289, 0.5947], ["O", 0.2976, 0.9534, 0.7334], ["Hf", 0.4188, 0.465, 0.7082], ["Hf", 0.2931, 0.2498, 0.3884], ["Hf", 0.224, 0.5616, 0.7765], ["O", 0.3499, 0.5954, 0.6019], ["Si", 0.5238, 0.8415, 0.7954], ["Hf", 0.6315, 0.0571, 0.6296], ["O", 0.0048, 0.5691, 0.2991], ["O", 0.6412, 0.0727, 0.3927], ["O", 0.8706, 0.2422, 0.4371], ["Hf", 0.419, 0.8497, 0.3607], ["Si", 0.277, 0.5157, 0.349], ["O", 0.9201, 0.6714, 0.8319], ["Si", 0.6095, 0.3391, 0.7255], ["H", 0.0967, 0.0805, 0.2625], ["H", 0.7784, 0.8151, 0.2575], ["H", 0.2355, 0.666, 0.2395], ["H", 0.2697, 0.0363, 0.2085], ["H", 0.1882, 0.1479, 0.8581], ["H", 0.1411, 0.8927, 0.8831], ["H", 0.9481, 0.1013, 0.8822], ["H", 0.633, 0.7085, 0.9099]]}, "definitions": "The barrier for holes is the channel's valence edge less the insulator's, and that for electrons is the insulator's conduction edge less the channel's. By our own rule, the glass's valence edge passes over one filled level for every 20 anions, which in oxides usually puts it 0.2 to 0.7 eV under the highest, and with nitrogen can put it further. Its conduction edge passes over up to as many empty levels that are spread over fewer than ten atoms.", "run_times": ["r²SCAN and HSE06 on the channel in our DFT code, 2 runs (3 to 12 atoms): 24 to 45 s each on 16 vCPUs (AMD EPYC, Intel Xeon).", "melt, quench and vibrations of the glass with PET-MAD, 6 runs (105 atoms): 1,187 to 1,259 s each on 4 vCPUs (Intel Xeon).", "r²SCAN relaxation of the glass in our DFT code, 6 runs (105 atoms): 178 to 429 s each on 16 vCPUs (AMD EPYC, Intel Xeon).", "levels of the glass in our DFT code, once with HSE06 and twice with dielectric-dependent PBE0, 6 runs (105 atoms): 356 to 573 s each on 16 vCPUs (AMD EPYC, Intel Xeon).", "melt and quench of the film with PET-MAD, 16 runs (138 atoms): 2,014 to 2,903 s each on 4 vCPUs (AMD EPYC).", "relaxation of the sheet on the film with PET-MAD and D3, 16 runs (174 atoms): 457 to 804 s each on 4 vCPUs (AMD EPYC).", "r²SCAN+rVV10 relaxation of the stack in our DFT code, 16 runs (174 atoms): 129 to 276 s each on 16 vCPUs (AMD EPYC, Intel Xeon)."]}